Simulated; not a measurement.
{"film": "amorphous In–Ga oxide (In:Ga = 1:1)", "defect": "one added F", "method": "Plane-wave PAW DFT in our DFT code, at the one k-point (¼, ¼, ¼) and at the film's own fixed lattice. r²SCAN found the structures, with the middle of a smooth cutoff at 330 eV in the searches and then at 540 eV. HSE06, DD-PBE0 and HISS are single points at those structures, at 510 eV. DD-PBE0 has 1/ε∞ = 0.275 of exact exchange, by the film's calculated ε∞, and HISS is a double range-separated hybrid. An even number of electrons was relaxed without spin, and then tested for a lower magnetic state in r²SCAN, but not in the hybrids. \"HSE06, relaxed\" is no single point, but has each structure converged again in HSE06. At each charge DFT relaxed starting structures about the site. Where a first round of those gave a form of the wanted sort, with an even number of electrons, a learned potential proposed more. The lowest form of that sort was taken, which needn't be the lowest in the cell. Where hops were searched, it then settled, step by step, into any lower minimum that it reaches with its charge kept, either over less than 0.2 eV or, if that minimum is no hop away, by a way no higher than its lowest hop. The film wasn't annealed about it. Only the ion F⁻ was searched, between the film's atoms or in the place of an O that it pushes out. The first starts lay within about 3.5 Å of the chosen O, and were followed wherever they relaxed to. A formation energy has the Fermi level at the same method's conduction edge, counts F from ½F₂ at rest, and has Kumagai and Oba's correction for a charge's images. A site that has no such form, as one that traps nothing, has no value. Two sites that lead to one form count once. Each quantity is over the sites that have it in all the methods shown, if there are at least four, and a method that lacks over a fifth of its sites isn't shown. Any groups are by the metals about the defect's anion, or for a level or a filling about the O that was taken out.", "film's_making": "The film is modelled by 8 cubic, periodic and stoichiometric cells of 180 atoms, with no surface and no hydrogen of their own. A learned potential cooled each from a melt, at 10 K/ps from 1,900 to 700 K, at no pressure. r²SCAN relaxed the cells to zero pressure, though a cube keeps a shear stress of about 1 GPa, and aged them: it put a vacancy (neutral, and +2) or a proton at each O, or a hydride beside each metal atom, relaxed, undid that and relaxed again, and kept any form that was over 0.04 eV lower with no O–O or metal–metal bond. A wider search can still find lower ones. A sputtered or ALD film isn't made so, and its structure may differ.", "known_errors": {"levels": "At 30 sites of ten such defects in three compositions, r²SCAN's search was repeated with up to twice the starts and other random shakes. Of their 55 forms, 51 kept their energy within 0.05 eV. The other four differed by 0.3 to 0.5 eV (20 to 35% of r²SCAN's mean gap), two each way, so a search can miss a lower form. In cells four times as large, relaxed again in r²SCAN at the lower cutoff and with no new search, 55 formation energies moved by 0.13 eV, and 39 levels by 0.12 (root mean squares; both about 9% of that gap). Those of charged added O, of two holes and of two trapped electrons moved by up to 0.5. At the same structures, 16 r²SCAN levels differed in VASP by 0.04 eV, and 47 formation energies by 0.08 (root mean squares; 3 and 6% of that gap)."}, "lab_check": {"levels": "No energy or level of this defect in an amorphous film was compared with a measurement, so those and their trends with composition are unchecked. In crystals, the enthalpies of making ZnF₂ and GaF₃ from their metals' oxides and F₂, with O₂ given off, were compared with measured ones, at 298 K and with r²SCAN's harmonic modes. HSE06's were 2.5% off (0.05 eV for each F; a root mean square), within our bar of 0.2 eV, r²SCAN's and DD-PBE0's 3%, and HISS's 6%. HSE06's gap of amorphous InGaZnO₄ is 21% under measured ones, and DD-PBE0's and HISS's are 8 to 9% over."}, "density_g/cm³": 6.02, "sites": "16 in 8 cells, each an O that was chosen at random, apart from its cell's others", "of_which_had_their_hops_searched,_and_so_could_settle_lower": 16, "mean_gap_eV": {"r²SCAN": 1.61, "HSE06": 2.66, "DD-PBE0": 3.6, "HISS": 3.63, "HSE06, relaxed": 2.71}, "the formation energy at charge −1, in eV": {"sites": 16, "mean": {"r²SCAN": -3.06, "HSE06": -2.97, "DD-PBE0": -3.41, "HISS": -3.59, "HSE06, relaxed": -3.02}, "standard_deviation": {"r²SCAN": 0.15, "HSE06": 0.17, "DD-PBE0": 0.18, "HISS": 0.24, "HSE06, relaxed": 0.15}, "least": {"r²SCAN": -3.3, "HSE06": -3.24, "DD-PBE0": -3.7, "HISS": -3.97, "HSE06, relaxed": -3.27}, "most": {"r²SCAN": -2.76, "HSE06": -2.67, "DD-PBE0": -3.1, "HISS": -3.16, "HSE06, relaxed": -2.71}, "HSE06's_mean_by_the_metals": {"Ga2": "-2.90 at 3 sites", "In2": "-3.08 at 3 sites", "In3": "-2.88 at 4 sites", "InGa": "-3.05 at 3 sites"}}}